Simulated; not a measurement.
{"series": "ZrO2 with 2n Er on cation sites and n anion vacancies, in a cell of 32 formula units, stress-free", "what_changes": "the number n", "about": "These values are gathered from the members' own records, and the series may have further members that aren't given here. A pair of members is compared in the methods that have both. The methods disagree on it if two put it in opposite orders, each by more than any stated margin, and it's otherwise too close to tell if one is within that margin. Signs are counted likewise. A percentage is null where the mean size is within the margin. Agreement between methods doesn't show that they're right.", "quantities": [{"quantity": "the monoclinic (P2₁/c) phase's energy over the polar phase's, in meV per formula unit"}, {"quantity": "the tetragonal (P4₂/nmc) phase's energy over the polar phase's, in meV per formula unit"}, {"quantity": "the polar phase's gap, in eV", "methods_and_checks": ["DFT, from structures that the learned potential PET-MAD proposed. Each semilocal functional has its own relaxations, and any other method is a single point on those of r²SCAN+rVV10. The gap counts a defect's level. The nearest checks against measurements follow. The HSE06 gap, against a film of Hf0.5Zr0.5O2: 6% too high on 1 value (mark 10%). This met our marks."], "agreement": {"margin": 0.03, "all methods": {"on_each_pair's_order": {"agree": 6, "disagree": 0}}, "r²SCAN against r²SCAN+rVV10": {"on_each_pair's_order": {"agree": 6, "disagree": 0}, "mean_difference": 0.05, "mean_absolute_difference_as_percent_of_the_mean_size": 1.3}, "PBEsol against r²SCAN+rVV10": {"on_each_pair's_order": {"agree": 6, "disagree": 0}, "mean_difference": -0.432, "mean_absolute_difference_as_percent_of_the_mean_size": 10.9}, "HSE06 against r²SCAN+rVV10": {"on_each_pair's_order": {"agree": 6, "disagree": 0}, "mean_difference": 1.11, "mean_absolute_difference_as_percent_of_the_mean_size": 28.0}, "LDA against r²SCAN+rVV10": {"on_each_pair's_order": {"agree": 3, "disagree": 0}, "mean_difference": -0.447, "mean_absolute_difference_as_percent_of_the_mean_size": 11.2}}}, {"quantity": "the barrier to uniform reversal by the tetragonal structure, in meV per formula unit"}, {"quantity": "the barrier to uniform reversal across the cation planes, in meV per formula unit"}, {"quantity": "the barrier on the lowest free path found, in meV per formula unit"}, {"quantity": "the polarisation that reverses by the tetragonal structure, in μC/cm²", "methods_and_checks": ["DFT, from structures that the learned potential PET-MAD proposed. Each semilocal functional has its own relaxations, and any other method is a single point on those of r²SCAN+rVV10. The nearest checks against measurements follow, for r²SCAN+rVV10. The polarisation by the tetragonal route, against spontaneous ones inferred from Y-doped HfO2 films: 12% off on 3 values (mark 20%). This met our marks. That polarisation, against √3 times the remanent one of (111) HfO2 films with Ce, Y or Zr: 2.1 times as large on 5 values (mark 20%); the changes are 46% off; 2 of 2 go the right way. This missed our marks. A remanent value counts only the part of a film that is polar and switches."], "agreement": {"margin": 0.3, "all methods": {"on_each_pair's_order": {"agree": 1, "disagree": 0}}, "r²SCAN against r²SCAN+rVV10": {"on_each_pair's_order": {"agree": 1, "disagree": 0}, "mean_difference": -1.85, "mean_absolute_difference_as_percent_of_the_mean_size": 3.6}, "PBEsol against r²SCAN+rVV10": {"on_each_pair's_order": {"agree": 1, "disagree": 0}, "mean_difference": 0.8, "mean_absolute_difference_as_percent_of_the_mean_size": 1.6}, "LDA against r²SCAN+rVV10": {"on_each_pair's_order": {"agree": 1, "disagree": 0}, "mean_difference": 2.5, "mean_absolute_difference_as_percent_of_the_mean_size": 4.9}}}, {"quantity": "the polarisation that reverses across the cation planes, in μC/cm²", "methods_and_checks": ["DFT, from structures that the learned potential PET-MAD proposed. Each semilocal functional has its own relaxations, and any other method is a single point on those of r²SCAN+rVV10. The nearest checks against measurements follow, for r²SCAN+rVV10. The polarisation by the tetragonal route, against spontaneous ones inferred from Y-doped HfO2 films: 12% off on 3 values (mark 20%). This met our marks. That polarisation, against √3 times the remanent one of (111) HfO2 films with Ce, Y or Zr: 2.1 times as large on 5 values (mark 20%); the changes are 46% off; 2 of 2 go the right way. This missed our marks. A remanent value counts only the part of a film that is polar and switches."], "agreement": {"margin": 0.3, "all methods": {"on_each_pair's_order": {"agree": 0, "disagree": 0, "too_close_to_tell": 1}}, "r²SCAN against r²SCAN+rVV10": {"on_each_pair's_order": {"agree": 0, "disagree": 0, "too_close_to_tell": 1}, "mean_difference": 1.25, "mean_absolute_difference_as_percent_of_the_mean_size": 1.9}, "PBEsol against r²SCAN+rVV10": {"on_each_pair's_order": {"agree": 0, "disagree": 0, "too_close_to_tell": 1}, "mean_difference": -0.25, "mean_absolute_difference_as_percent_of_the_mean_size": 0.4}, "LDA against r²SCAN+rVV10": {"on_each_pair's_order": {"agree": 0, "disagree": 0, "too_close_to_tell": 1}, "mean_difference": -0.15, "mean_absolute_difference_as_percent_of_the_mean_size": 0.4}}}]}